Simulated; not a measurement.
{"series": "The residual resistivity of Cu (fcc) with C between the sites", "what_changes": "their number", "about": "These values are gathered from the members' own records, and the series may have further members that aren't given here. A pair of members is compared in the methods that have both. The methods disagree on it if two put it in opposite orders, each by more than any stated margin, and it's otherwise too close to tell if one is within that margin. Signs are counted likewise. A percentage is null where the mean size is within the margin. Agreement between methods doesn't show that they're right.", "quantities": [{"quantity": "the residual resistivity, in µΩ·cm", "methods_and_checks": ["The Kubo–Greenwood formula on plane-wave DFT in VASP, with our own extrapolation from an added scattering rate η to none, in three random supercells of about 200 sites, with their atoms at rest after relaxations by a learned potential and then PBEsol. That potential alone chose the place between the sites. The cells' scatter leaves a value unsure by several per cent or more, in all the methods alike, so close members' order is unsure. We didn't calculate whether a crystal would hold so much disorder. We compared about 680 of our results with about 3 defects for each 100 sites, in PBEsol, with the dilute limit by another method and program, which they needn't match exactly. In hosts with ample carriers, about 530 defects with no spin gave a median of 0.99 times that limit, with four fifths between 0.78 and 1.22 times, and all between 0.3 and 2.5. Another 70 weak scatterers, whose limit is under 5 µΩ·cm, gave 0.8 to 2.3 times, and 34 that were run with spin 0.2 to 1.9. In semimetals and other hosts with few carriers, 46 gave 0.1 to 3.3 times. That leaves out the cases that we call unresolved and ten whose guests lay in another place, and no larger amount was compared. The functionals share these errors, so their spread is no bound on them. This method narrowly passed its lab check on crystals. r²SCAN (or PBEsol, for three with moments) was off by a factor of 1.32 on average, where our limit for passing is 1.35, against the measured residual resistivities of 21 crystals with 2 to 26% of vacancies or solutes. It gave 0.6 to 1.3 times the measured value, but 3.5 times for one nitride whose perfect crystal is unstable. It put in the right order all ten pairs that differ only in amount, and whose measured values differ by over 20%. None had interstitials or exchanged atoms, and none was of NiAl, TiN, Ru, Mo, Rh or Ir."], "members": [{"member": "2.9 for each 100 of all its sites", "r²SCAN": 21.8, "PBEsol": 21.4, "LDA": 21.5}, {"member": "5.8 for each 100 of all its sites", "r²SCAN": 45.5, "PBEsol": 44.3, "LDA": 44.4}, {"member": "12.0 for each 100 of all its sites", "r²SCAN": 98.4, "PBEsol": 95.9, "LDA": 96.1}], "agreement": {"margin": 2.0, "all methods": {"on_each_member's_sign": {"agree": 3, "disagree": 0}, "on_each_pair's_order": {"agree": 3, "disagree": 0}}, "PBEsol against r²SCAN": {"on_each_member's_sign": {"agree": 3, "disagree": 0}, "on_each_pair's_order": {"agree": 3, "disagree": 0}, "mean_difference": -1.37, "mean_absolute_difference_as_percent_of_the_mean_size": 2.5, "mean_absolute_difference_in_changes_between_members_as_percent_of_their_mean_size": 2.7}, "LDA against r²SCAN": {"on_each_member's_sign": {"agree": 3, "disagree": 0}, "on_each_pair's_order": {"agree": 3, "disagree": 0}, "mean_difference": -1.23, "mean_absolute_difference_as_percent_of_the_mean_size": 2.2, "mean_absolute_difference_in_changes_between_members_as_percent_of_their_mean_size": 2.6}}}]}